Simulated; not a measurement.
{"formula": "MnFeCoAl", "space_group": "F-43m", "property": "optical response and colour of a metal", "method": {"name": "r²SCAN", "program": "dft", "known_error": "In our tests on 21 metals, its reflectance near 633 nm missed the measured one by 4 percentage points in the median, but by 19 to 28 in copper, TiN and AuAl₂, and in an earlier test by 38 in VN."}, "notes": ["The spectrum is that of independent particles, without local fields or spin–orbit coupling. The free electrons' damping isn't calculated, but taken as 0.1 eV. The transitions between bands are smeared by 0.1 eV, and their lifetimes, which would smooth peaks and dips, are left out.", "A reflectance is a flat surface's at normal incidence, and the colour is that of its mirror reflection in daylight. They and ε are means over polarisations. The film is free-standing and has that mean ε, and the sunlight is AM1.5G. The sphere is far smaller than the wavelength, and a value for a range is a mean over photon energy. The dip is the lowest clear local minimum from 390 to 750 nm, and its place is only rough.", "These are the figures of the magnetic order that is given, and can change much with that order. The plasma energy and colour can be far off if the moments are false.", "The lowest plasmon is taken as the first energy at which ε₁ rises through zero with an ε₂ under 2, or under 5 if that zero is sharp. The strongest peak of energy loss can lie far higher. Over 8 eV ε₁ often grazes zero, so the plasmon can be many eV wide, and another zero could have counted. Its energy hasn't been tested against measurement.", "The remaining notes are on the crystal's structure and ground state.", "r²SCAN puts the magnetic metals Cr, Fe and Co too low in energy beside many of their compounds, so one that has been made can seem unstable, most of all where that element is among its competing phases.", "r²SCAN can give a metal moments that are too large, or that the real one lacks, and can choose the wrong order."], "values": {"unscreened_plasma_energy_of_free_electrons_eV": 3.3, "lowest_plasmon_eV": 16.6, "interband_onset_eV": null, "reflectance_percent": {"450 nm": 41, "550 nm": 55, "633 nm": 56, "650 nm": 56}, "permittivity_at_633_nm": {"ε1": 5.2, "ε2": 27}, "dip_in_reflectance": {"wavelength_nm": 440, "reflectance_percent": 40}, "interband_ε2": {"0.5 eV": 30, "0.75 eV": 7.2, "1 eV": 17, "1.25 eV": 25, "1.5 eV": 30, "2 eV": 26, "3 eV": 19, "5 eV": 6.9}, "colour_CIELAB": {"L*": 79, "a*": -7, "b*": 9, "C*": 11}, "sunlight_absorbed_by_an_opaque_piece_percent": 46, "daylight_through_a_10_nm_film_percent": 17, "absorption_of_a_small_sphere_in_water_um2_per_um3": {"400 to 700 nm": 12, "700 to 1350 nm": 3.3}, "mean_interband_ε2_from_800_to_2500_nm": 20}, "structure": {"cell": {"a": 5.758}, "sites": [["Mn", "4a", 0, 0, 0], ["Fe", "4c", 0.25, 0.25, 0.25], ["Co", "4d", 0.75, 0.75, 0.75], ["Al", "4b", 0.5, 0.5, 0.5]], "relaxed_in": "r²SCAN", "starting_structure": "a calculated one from the Materials Project"}, "ground_state": {"method": "r²SCAN", "program": "dft", "energy_above_hull_meV_per_atom": 135, "magnetic_order": "ferrimagnetic"}, "notes_on_the_results": {"notes": ["The mean ε₁ first rises through zero at 0.73 eV, but with an ε₂ of 10 that is too damped to count as a plasmon. The lowest zero that is sharp, or has little loss, is the plasmon at 16.60 eV.", "Up to 8 eV, the mean ε₂ of the transitions between bands has local peaks of 32 at 1.6 eV, 22 at 3.2 eV, 7.2 at 6.2 eV and 8.2 at 7.1 eV. It is already over 1 at 0.3 eV, the lowest energy that is looked at, so no onset is given. A clear window, in which it stays under 1 just above the plasmon, is looked for only where the plasmon lies under 5 eV.", "Between 0.5 and 5 eV, a small sphere of it in water absorbs with its most prominent peak at 2.70 eV, where its cross-section for each volume is 24 μm² per μm³ and ε is −0.96 + 11i. By 5 eV that cross-section has risen further, to 67. The sphere's plasmon needs ε₁ near −3.5 and a small ε₂."]}, "run_times": {"this_property": ["r²SCAN single point with independent-particle optics (4 atoms, 16×16×16 k-mesh, 61 bands, k·p interpolation between the k-points, spin-polarised): 80 s on 4 vCPUs (AMD EPYC)."]}}